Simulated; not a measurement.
{"series": "Ions by the loss of Cl from MMeCl, in the gas", "what_changes": "the central atom, M", "about": "These values are gathered from the members' own records, and the series may have further members that aren't given here. A pair of members is compared in the methods that have both. The methods disagree on it if two put it in opposite orders, each by more than any stated margin, and it's otherwise too close to tell if one is within that margin. Signs are counted likewise. A percentage is null where the mean size is within the margin. Agreement between methods doesn't show that they're right.", "quantities": [{"quantity": "the threshold at 0 K of dissociative attachment, with the electron on what is lost, in eV", "methods_and_checks": ["A threshold is the least energy that an electron has to bring for the parts at rest, with no barrier or resonance calculated, and a negative one means that the step gives out energy. Single points in PySCF, in a triple-zeta basis with diffuse functions (quadruple zeta for CCSD(T)), on ωB97X-D3(BJ) structures, with a shared spin–orbit shift and, unless the value is vertical, zero-point energy. A member may never have been made. Each ion has the lowest form that any start reached. Other isomers weren't searched for, and may lie lower. Thresholds of attachment aren't checked against measurements."], "members": [{"member": "e⁻ + MgMeCl → MgMe + Cl⁻", "ωB97M-V": 1.38, "PBE0-D3(BJ)": 1.24, "r²SCAN-D4": 1.27, "B2GP-PLYP-D3(BJ)": 1.33, "CCSD(T)": 1.4}, {"member": "e⁻ + TiMeCl → TiMe + Cl⁻", "ωB97M-V": 1.39, "PBE0-D3(BJ)": 1.35, "r²SCAN-D4": 1.37, "B2GP-PLYP-D3(BJ)": 1.47, "CCSD(T)": 1.55}, {"member": "e⁻ + ZrMeCl → ZrMe + Cl⁻", "note": "The methods disagree on the spin of ZrMe: the quartet is lower in PBE0-D3(BJ) and r²SCAN-D4, by up to 0.15 eV. The relaxed ZrMe is taken as the doublet in every method. The singlet of ZrMeCl lies too close to its triplet to be sure of its spin. Its own record has more doubts.", "ωB97M-V": 1.57, "PBE0-D3(BJ)": 1.78, "r²SCAN-D4": 1.76, "B2GP-PLYP-D3(BJ)": 1.75, "CCSD(T)": 1.56}, {"member": "e⁻ + HfMeCl → HfMe + Cl⁻", "note": "In the reference determinant of CCSD(T), HfMeCl is a mixture of spins (⟨S²⟩ is 0.49, against 0.00 for a pure singlet), which makes CCSD(T) less sure.", "ωB97M-V": 1.59, "PBE0-D3(BJ)": 1.68, "r²SCAN-D4": 1.75, "B2GP-PLYP-D3(BJ)": 1.7, "CCSD(T)": 1.61}, {"member": "e⁻ + TaMeCl → TaMe + Cl⁻", "note": "The methods disagree on the spin of TaMeCl: the doublet is lower in ωB97M-V, by up to 0.07 eV. The relaxed TaMeCl is taken as the quartet in every method.", "ωB97M-V": 1.1, "PBE0-D3(BJ)": 1.47, "r²SCAN-D4": 1.57, "B2GP-PLYP-D3(BJ)": 1.28, "CCSD(T)": 1.19}, {"member": "e⁻ + MoMeCl → MoMe + Cl⁻", "ωB97M-V": 0.51, "PBE0-D3(BJ)": 0.48, "r²SCAN-D4": 0.48, "B2GP-PLYP-D3(BJ)": 0.55, "CCSD(T)": 0.48}, {"member": "e⁻ + RuMeCl → RuMe + Cl⁻", "note": "The triplet of RuMeCl lies too close to its quintet to be sure of its spin.", "ωB97M-V": 0.07, "PBE0-D3(BJ)": 0.18, "r²SCAN-D4": 0.25, "B2GP-PLYP-D3(BJ)": 0.11, "CCSD(T)": 0.22}, {"member": "e⁻ + RhMeCl → RhMe + Cl⁻", "note": "The singlet of RhMe lies too close to its triplet to be sure of its spin.", "ωB97M-V": -0.24, "PBE0-D3(BJ)": -0.21, "r²SCAN-D4": -0.11, "B2GP-PLYP-D3(BJ)": -0.22, "CCSD(T)": -0.21}, {"member": "e⁻ + IrMeCl → IrMe + Cl⁻", "note": "The quartet of IrMeCl lies too close to its doublet to be sure of its spin.", "ωB97M-V": -0.23, "PBE0-D3(BJ)": -0.11, "r²SCAN-D4": -0.11, "B2GP-PLYP-D3(BJ)": -0.22, "CCSD(T)": -0.25}, {"member": "e⁻ + ZnMeCl → ZnMe + Cl⁻", "ωB97M-V": 1.12, "PBE0-D3(BJ)": 1.1, "r²SCAN-D4": 1.09, "B2GP-PLYP-D3(BJ)": 1.11, "CCSD(T)": 1.23}, {"member": "e⁻ + BMeCl → BMe + Cl⁻", "ωB97M-V": 0.4, "PBE0-D3(BJ)": 0.85, "r²SCAN-D4": 0.95, "B2GP-PLYP-D3(BJ)": 0.61, "CCSD(T)": 0.4}, {"member": "e⁻ + AlMeCl → AlMe + Cl⁻", "ωB97M-V": -0.08, "PBE0-D3(BJ)": 0.21, "r²SCAN-D4": 0.37, "B2GP-PLYP-D3(BJ)": 0.11, "CCSD(T)": 0.02}, {"member": "e⁻ + GaMeCl → GaMe + Cl⁻", "ωB97M-V": -0.7, "PBE0-D3(BJ)": -0.5, "r²SCAN-D4": -0.4, "B2GP-PLYP-D3(BJ)": -0.58, "CCSD(T)": -0.67}, {"member": "e⁻ + InMeCl → InMe + Cl⁻", "ωB97M-V": -0.81, "PBE0-D3(BJ)": -0.68, "r²SCAN-D4": -0.59, "B2GP-PLYP-D3(BJ)": -0.8, "CCSD(T)": -0.85}, {"member": "e⁻ + SiMeCl → SiMe + Cl⁻", "ωB97M-V": 1.05, "PBE0-D3(BJ)": 0.97, "r²SCAN-D4": 0.94, "B2GP-PLYP-D3(BJ)": 0.97, "CCSD(T)": 0.98}, {"member": "e⁻ + GeMeCl → GeMe + Cl⁻", "ωB97M-V": 0.59, "PBE0-D3(BJ)": 0.64, "r²SCAN-D4": 0.62, "B2GP-PLYP-D3(BJ)": 0.63, "CCSD(T)": 0.6}, {"member": "e⁻ + SnMeCl → SnMe + Cl⁻", "ωB97M-V": 0.41, "PBE0-D3(BJ)": 0.46, "r²SCAN-D4": 0.45, "B2GP-PLYP-D3(BJ)": 0.46, "CCSD(T)": 0.44}, {"member": "e⁻ + SeMeCl → SeMe + Cl⁻", "ωB97M-V": -0.97, "PBE0-D3(BJ)": -0.86, "r²SCAN-D4": -0.93, "B2GP-PLYP-D3(BJ)": -0.97, "CCSD(T)": -0.94}, {"member": "e⁻ + TeMeCl → TeMe + Cl⁻", "ωB97M-V": -0.98, "PBE0-D3(BJ)": -0.87, "r²SCAN-D4": -0.94, "B2GP-PLYP-D3(BJ)": -0.96, "CCSD(T)": -0.94}], "agreement": {"margin": 0.05, "all methods": {"on_each_member's_sign": {"agree": 18, "disagree": 1}, "on_each_pair's_order": {"agree": 156, "disagree": 5, "too_close_to_tell": 10}}, "PBE0-D3(BJ) against ωB97M-V": {"on_each_member's_sign": {"agree": 18, "disagree": 1}, "on_each_pair's_order": {"agree": 158, "disagree": 4, "too_close_to_tell": 9}, "mean_difference": 0.106, "mean_absolute_difference_as_percent_of_the_mean_size": 17.3, "mean_absolute_difference_in_changes_between_members_as_percent_of_their_mean_size": 16.5}, "r²SCAN-D4 against ωB97M-V": {"on_each_member's_sign": {"agree": 18, "disagree": 1}, "on_each_pair's_order": {"agree": 157, "disagree": 5, "too_close_to_tell": 9}, "mean_difference": 0.138, "mean_absolute_difference_as_percent_of_the_mean_size": 21.2, "mean_absolute_difference_in_changes_between_members_as_percent_of_their_mean_size": 21.0}, "B2GP-PLYP-D3(BJ) against ωB97M-V": {"on_each_member's_sign": {"agree": 18, "disagree": 1}, "on_each_pair's_order": {"agree": 160, "disagree": 1, "too_close_to_tell": 10}, "mean_difference": 0.0611, "mean_absolute_difference_as_percent_of_the_mean_size": 9.5, "mean_absolute_difference_in_changes_between_members_as_percent_of_their_mean_size": 9.2}, "CCSD(T) against ωB97M-V": {"on_each_member's_sign": {"agree": 18, "disagree": 0, "too_close_to_tell": 1}, "on_each_pair's_order": {"agree": 162, "disagree": 0, "too_close_to_tell": 9}, "mean_difference": 0.0342, "mean_absolute_difference_as_percent_of_the_mean_size": 6.5, "mean_absolute_difference_in_changes_between_members_as_percent_of_their_mean_size": 6.9}}}, {"quantity": "the threshold at 0 K of dissociative ionisation, in eV", "methods_and_checks": ["A threshold is the least energy that an electron has to bring for the parts at rest, with no barrier or resonance calculated, and a negative one means that the step gives out energy. Single points in PySCF, in a triple-zeta basis with diffuse functions (quadruple zeta for CCSD(T)), on ωB97X-D3(BJ) structures, with a shared spin–orbit shift and, unless the value is vertical, zero-point energy. A member may never have been made. Each ion has the lowest form that any start reached. Other isomers weren't searched for, and may lie lower. The check that follows covers only the members that are marked as within it. On 16 measured thresholds of dissociative ionisation (of halomethanes, three hydrides and three carbonyls), ωB97M-V is off by a mean of 0.25 eV (2.1%), which passes the limit of 3% that was set beforehand, as do its trends."], "members": [{"member": "e⁻ + MgMeCl → MgMe⁺ + Cl + 2 e⁻", "ωB97M-V": 11.5, "PBE0-D3(BJ)": 11.46, "r²SCAN-D4": 11.57, "B2GP-PLYP-D3(BJ)": 11.43, "CCSD(T)": 11.5}, {"member": "e⁻ + TiMeCl → TiMe⁺ + Cl + 2 e⁻", "ωB97M-V": 11.24, "PBE0-D3(BJ)": 11.31, "r²SCAN-D4": 11.52, "B2GP-PLYP-D3(BJ)": 11.29, "CCSD(T)": 11.46}, {"member": "e⁻ + ZrMeCl → ZrMe⁺ + Cl + 2 e⁻", "note": "The singlet of ZrMeCl lies too close to its triplet to be sure of its spin.", "ωB97M-V": 11.36, "PBE0-D3(BJ)": 11.38, "r²SCAN-D4": 11.47, "B2GP-PLYP-D3(BJ)": 11.34, "CCSD(T)": 11.36}, {"member": "e⁻ + HfMeCl → HfMe⁺ + Cl + 2 e⁻", "note": "In the reference determinant of CCSD(T), HfMeCl is a mixture of spins (⟨S²⟩ is 0.49, against 0.00 for a pure singlet), which makes CCSD(T) less sure. In ωB97M-V, HfMe⁺ is a mixture of spins (⟨S²⟩ is 0.33, against 0.00 for a pure singlet), and no energy is corrected for that.", "ωB97M-V": 11.55, "PBE0-D3(BJ)": 11.54, "r²SCAN-D4": 11.62, "B2GP-PLYP-D3(BJ)": 11.59, "CCSD(T)": 11.6}, {"member": "e⁻ + TaMeCl → TaMe⁺ + Cl + 2 e⁻", "note": "The methods disagree on the spin of TaMeCl: the doublet is lower in ωB97M-V, by up to 0.07 eV. The relaxed TaMeCl is taken as the quartet in every method.", "ωB97M-V": 11.69, "PBE0-D3(BJ)": 11.68, "r²SCAN-D4": 11.73, "B2GP-PLYP-D3(BJ)": 11.67, "CCSD(T)": 11.71}, {"member": "e⁻ + MoMeCl → MoMe⁺ + Cl + 2 e⁻", "ωB97M-V": 11.26, "PBE0-D3(BJ)": 11.35, "r²SCAN-D4": 11.6, "B2GP-PLYP-D3(BJ)": 11.31, "CCSD(T)": 11.36}, {"member": "e⁻ + RuMeCl → RuMe⁺ + Cl + 2 e⁻", "note": "The triplet of RuMeCl lies too close to its quintet to be sure of its spin. The triplet of RuMe⁺ lies too close to its quintet to be sure of its spin.", "ωB97M-V": 11.16, "PBE0-D3(BJ)": 11.16, "r²SCAN-D4": 11.28, "B2GP-PLYP-D3(BJ)": 11.06, "CCSD(T)": 11.17}, {"member": "e⁻ + RhMeCl → RhMe⁺ + Cl + 2 e⁻", "note": "In the reference determinant of CCSD(T), RhMe⁺ is a mixture of spins (⟨S²⟩ is 0.96, against 0.75 for a pure doublet), which makes CCSD(T) and B2GP-PLYP-D3(BJ) less sure.", "ωB97M-V": 11.02, "PBE0-D3(BJ)": 11.21, "r²SCAN-D4": 11.45, "B2GP-PLYP-D3(BJ)": 11.3, "CCSD(T)": 11.17}, {"member": "e⁻ + IrMeCl → IrMe⁺ + Cl + 2 e⁻", "note": "The quartet of IrMeCl lies too close to its doublet to be sure of its spin.", "ωB97M-V": 11.65, "PBE0-D3(BJ)": 11.62, "r²SCAN-D4": 11.76, "B2GP-PLYP-D3(BJ)": 11.63, "CCSD(T)": 11.6}, {"member": "e⁻ + ZnMeCl → ZnMe⁺ + Cl + 2 e⁻", "ωB97M-V": 11.95, "PBE0-D3(BJ)": 11.92, "r²SCAN-D4": 12.11, "B2GP-PLYP-D3(BJ)": 11.85, "CCSD(T)": 11.98}, {"member": "e⁻ + BMeCl → BMe⁺ + Cl + 2 e⁻", "ωB97M-V": 12.78, "PBE0-D3(BJ)": 12.9, "r²SCAN-D4": 12.87, "B2GP-PLYP-D3(BJ)": 12.73, "CCSD(T)": 12.79}, {"member": "e⁻ + AlMeCl → AlMe⁺ + Cl + 2 e⁻", "ωB97M-V": 11.24, "PBE0-D3(BJ)": 11.38, "r²SCAN-D4": 11.5, "B2GP-PLYP-D3(BJ)": 11.29, "CCSD(T)": 11.4}, {"member": "e⁻ + GaMeCl → GaMe⁺ + Cl + 2 e⁻", "ωB97M-V": 10.7, "PBE0-D3(BJ)": 10.74, "r²SCAN-D4": 10.89, "B2GP-PLYP-D3(BJ)": 10.69, "CCSD(T)": 10.74}, {"member": "e⁻ + InMeCl → InMe⁺ + Cl + 2 e⁻", "ωB97M-V": 10.18, "PBE0-D3(BJ)": 10.13, "r²SCAN-D4": 10.24, "B2GP-PLYP-D3(BJ)": 10.03, "CCSD(T)": 10.1}, {"member": "e⁻ + SiMeCl → SiMe⁺ + Cl + 2 e⁻", "ωB97M-V": 11.43, "PBE0-D3(BJ)": 11.59, "r²SCAN-D4": 11.68, "B2GP-PLYP-D3(BJ)": 11.43, "CCSD(T)": 11.51}, {"member": "e⁻ + GeMeCl → GeMe⁺ + Cl + 2 e⁻", "ωB97M-V": 11.07, "PBE0-D3(BJ)": 11.17, "r²SCAN-D4": 11.31, "B2GP-PLYP-D3(BJ)": 11.09, "CCSD(T)": 11.13}, {"member": "e⁻ + SnMeCl → SnMe⁺ + Cl + 2 e⁻", "ωB97M-V": 10.72, "PBE0-D3(BJ)": 10.76, "r²SCAN-D4": 10.9, "B2GP-PLYP-D3(BJ)": 10.7, "CCSD(T)": 10.74}, {"member": "e⁻ + SeMeCl → SeMe⁺ + Cl + 2 e⁻", "ωB97M-V": 11.46, "PBE0-D3(BJ)": 11.46, "r²SCAN-D4": 11.45, "B2GP-PLYP-D3(BJ)": 11.35, "CCSD(T)": 11.45}, {"member": "e⁻ + TeMeCl → TeMe⁺ + Cl + 2 e⁻", "ωB97M-V": 10.97, "PBE0-D3(BJ)": 10.97, "r²SCAN-D4": 10.94, "B2GP-PLYP-D3(BJ)": 10.85, "CCSD(T)": 10.92}], "agreement": {"margin": 0.05, "all methods": {"on_each_member's_sign": {"agree": 19, "disagree": 0}, "on_each_pair's_order": {"agree": 136, "disagree": 9, "too_close_to_tell": 26}}, "PBE0-D3(BJ) against ωB97M-V": {"on_each_member's_sign": {"agree": 19, "disagree": 0}, "on_each_pair's_order": {"agree": 154, "disagree": 1, "too_close_to_tell": 16}, "mean_difference": 0.0421, "mean_absolute_difference_as_percent_of_the_mean_size": 0.5, "mean_absolute_difference_in_changes_between_members_as_percent_of_their_mean_size": 14.2}, "r²SCAN-D4 against ωB97M-V": {"on_each_member's_sign": {"agree": 19, "disagree": 0}, "on_each_pair's_order": {"agree": 141, "disagree": 6, "too_close_to_tell": 24}, "mean_difference": 0.156, "mean_absolute_difference_as_percent_of_the_mean_size": 1.4, "mean_absolute_difference_in_changes_between_members_as_percent_of_their_mean_size": 23.8}, "B2GP-PLYP-D3(BJ) against ωB97M-V": {"on_each_member's_sign": {"agree": 19, "disagree": 0}, "on_each_pair's_order": {"agree": 147, "disagree": 1, "too_close_to_tell": 23}, "mean_difference": -0.0158, "mean_absolute_difference_as_percent_of_the_mean_size": 0.6, "mean_absolute_difference_in_changes_between_members_as_percent_of_their_mean_size": 16.9}, "CCSD(T) against ωB97M-V": {"on_each_member's_sign": {"agree": 19, "disagree": 0}, "on_each_pair's_order": {"agree": 150, "disagree": 1, "too_close_to_tell": 20}, "mean_difference": 0.04, "mean_absolute_difference_as_percent_of_the_mean_size": 0.5, "mean_absolute_difference_in_changes_between_members_as_percent_of_their_mean_size": 14.5}}}, {"quantity": "the threshold at 0 K of dissociative attachment, with the electron on what remains, in eV", "methods_and_checks": ["A threshold is the least energy that an electron has to bring for the parts at rest, with no barrier or resonance calculated, and a negative one means that the step gives out energy. Single points in PySCF, in a triple-zeta basis with diffuse functions (quadruple zeta for CCSD(T)), on ωB97X-D3(BJ) structures, with a shared spin–orbit shift and, unless the value is vertical, zero-point energy. A member may never have been made. Each ion has the lowest form that any start reached. Other isomers weren't searched for, and may lie lower. Thresholds of attachment aren't checked against measurements."], "members": [{"member": "e⁻ + MgMeCl → MgMe⁻ + Cl", "ωB97M-V": 4.1, "PBE0-D3(BJ)": 3.95, "r²SCAN-D4": 4.1, "B2GP-PLYP-D3(BJ)": 4.06, "CCSD(T)": 3.99}, {"member": "e⁻ + TiMeCl → TiMe⁻ + Cl", "ωB97M-V": 4.23, "PBE0-D3(BJ)": 4.28, "r²SCAN-D4": 4.39, "B2GP-PLYP-D3(BJ)": 4.28, "CCSD(T)": 4.18}, {"member": "e⁻ + ZrMeCl → ZrMe⁻ + Cl", "note": "The singlet of ZrMeCl lies too close to its triplet to be sure of its spin. In the reference determinant of B2GP-PLYP-D3(BJ), ZrMe⁻ is a mixture of spins (⟨S²⟩ is 2.21, against 2.00 for a pure triplet), which makes B2GP-PLYP-D3(BJ) less sure.", "ωB97M-V": 4.54, "PBE0-D3(BJ)": 4.6, "r²SCAN-D4": 4.64, "B2GP-PLYP-D3(BJ)": 4.65, "CCSD(T)": 4.39}, {"member": "e⁻ + HfMeCl → HfMe⁻ + Cl", "note": "In the reference determinant of CCSD(T), HfMeCl is a mixture of spins (⟨S²⟩ is 0.49, against 0.00 for a pure singlet), which makes CCSD(T) less sure.", "ωB97M-V": 5.2, "PBE0-D3(BJ)": 4.99, "r²SCAN-D4": 5.02, "B2GP-PLYP-D3(BJ)": 5.18, "CCSD(T)": 5.02}, {"member": "e⁻ + TaMeCl → TaMe⁻ + Cl", "note": "The methods disagree on the spin of TaMeCl: the doublet is lower in ωB97M-V, by up to 0.07 eV. The relaxed TaMeCl is taken as the quartet in every method.", "ωB97M-V": 4.2, "PBE0-D3(BJ)": 4.32, "r²SCAN-D4": 4.39, "B2GP-PLYP-D3(BJ)": 4.35, "CCSD(T)": 4.08}, {"member": "e⁻ + MoMeCl → MoMe⁻ + Cl", "note": "In the reference determinant of B2GP-PLYP-D3(BJ), MoMe⁻ is a mixture of spins (⟨S²⟩ is 6.60, against 6.00 for a pure quintet), which makes B2GP-PLYP-D3(BJ) less sure.", "ωB97M-V": 3.52, "PBE0-D3(BJ)": 3.64, "r²SCAN-D4": 3.69, "B2GP-PLYP-D3(BJ)": 3.61, "CCSD(T)": 3.37}, {"member": "e⁻ + RuMeCl → RuMe⁻ + Cl", "note": "The triplet of RuMeCl lies too close to its quintet to be sure of its spin. In ωB97M-V, RuMe⁻ is a mixture of spins (⟨S²⟩ is 2.24, against 2.00 for a pure triplet), and no energy is corrected for that.", "ωB97M-V": 2.96, "PBE0-D3(BJ)": 3.05, "r²SCAN-D4": 3.05, "B2GP-PLYP-D3(BJ)": 3.03, "CCSD(T)": 2.91}, {"member": "e⁻ + RhMeCl → RhMe⁻ + Cl", "note": "In the reference determinant of CCSD(T), RhMe⁻ is a mixture of spins (⟨S²⟩ is 1.18, against 0.75 for a pure doublet), which makes CCSD(T) and B2GP-PLYP-D3(BJ) less sure.", "ωB97M-V": 2.54, "PBE0-D3(BJ)": 2.51, "r²SCAN-D4": 2.53, "B2GP-PLYP-D3(BJ)": 2.62, "CCSD(T)": 2.34}, {"member": "e⁻ + IrMeCl → IrMe⁻ + Cl", "note": "The quartet of IrMeCl lies too close to its doublet to be sure of its spin. In the reference determinant of B2GP-PLYP-D3(BJ), IrMe⁻ is a mixture of spins (⟨S²⟩ is 0.98, against 0.75 for a pure doublet), which makes B2GP-PLYP-D3(BJ) less sure.", "ωB97M-V": 2.39, "PBE0-D3(BJ)": 2.33, "r²SCAN-D4": 2.36, "B2GP-PLYP-D3(BJ)": 2.25, "CCSD(T)": 2.06}, {"member": "e⁻ + ZnMeCl → ZnMe⁻ + Cl", "ωB97M-V": 3.89, "PBE0-D3(BJ)": 3.87, "r²SCAN-D4": 3.93, "B2GP-PLYP-D3(BJ)": 3.85, "CCSD(T)": 3.89}, {"member": "e⁻ + InMeCl → InMe⁻ + Cl", "ωB97M-V": 2.67, "PBE0-D3(BJ)": 2.62, "r²SCAN-D4": 2.69, "B2GP-PLYP-D3(BJ)": 2.6, "CCSD(T)": 2.52}, {"member": "e⁻ + SiMeCl → SiMe⁻ + Cl", "ωB97M-V": 3.94, "PBE0-D3(BJ)": 3.59, "r²SCAN-D4": 3.51, "B2GP-PLYP-D3(BJ)": 3.73, "CCSD(T)": 3.66}, {"member": "e⁻ + GeMeCl → GeMe⁻ + Cl", "ωB97M-V": 3.46, "PBE0-D3(BJ)": 3.31, "r²SCAN-D4": 3.23, "B2GP-PLYP-D3(BJ)": 3.39, "CCSD(T)": 3.3}, {"member": "e⁻ + SnMeCl → SnMe⁻ + Cl", "ωB97M-V": 3.17, "PBE0-D3(BJ)": 3.04, "r²SCAN-D4": 2.98, "B2GP-PLYP-D3(BJ)": 3.13, "CCSD(T)": 3.04}, {"member": "e⁻ + SeMeCl → SeMe⁻ + Cl", "ωB97M-V": 0.96, "PBE0-D3(BJ)": 1.02, "r²SCAN-D4": 0.99, "B2GP-PLYP-D3(BJ)": 0.89, "CCSD(T)": 0.86}, {"member": "e⁻ + TeMeCl → TeMe⁻ + Cl", "ωB97M-V": 0.99, "PBE0-D3(BJ)": 1.04, "r²SCAN-D4": 1.02, "B2GP-PLYP-D3(BJ)": 0.95, "CCSD(T)": 0.92}], "agreement": {"margin": 0.05, "all methods": {"on_each_member's_sign": {"agree": 16, "disagree": 0}, "on_each_pair's_order": {"agree": 114, "disagree": 3, "too_close_to_tell": 3}}, "PBE0-D3(BJ) against ωB97M-V": {"on_each_member's_sign": {"agree": 16, "disagree": 0}, "on_each_pair's_order": {"agree": 115, "disagree": 0, "too_close_to_tell": 5}, "mean_difference": -0.0375, "mean_absolute_difference_as_percent_of_the_mean_size": 3.2, "mean_absolute_difference_in_changes_between_members_as_percent_of_their_mean_size": 11.1}, "r²SCAN-D4 against ωB97M-V": {"on_each_member's_sign": {"agree": 16, "disagree": 0}, "on_each_pair's_order": {"agree": 115, "disagree": 2, "too_close_to_tell": 3}, "mean_difference": -0.015, "mean_absolute_difference_as_percent_of_the_mean_size": 3.6, "mean_absolute_difference_in_changes_between_members_as_percent_of_their_mean_size": 13.6}, "B2GP-PLYP-D3(BJ) against ωB97M-V": {"on_each_member's_sign": {"agree": 16, "disagree": 0}, "on_each_pair's_order": {"agree": 116, "disagree": 0, "too_close_to_tell": 4}, "mean_difference": -0.0119, "mean_absolute_difference_as_percent_of_the_mean_size": 2.4, "mean_absolute_difference_in_changes_between_members_as_percent_of_their_mean_size": 8.2}, "CCSD(T) against ωB97M-V": {"on_each_member's_sign": {"agree": 16, "disagree": 0}, "on_each_pair's_order": {"agree": 117, "disagree": 0, "too_close_to_tell": 3}, "mean_difference": -0.139, "mean_absolute_difference_as_percent_of_the_mean_size": 4.2, "mean_absolute_difference_in_changes_between_members_as_percent_of_their_mean_size": 7.0}}}]}